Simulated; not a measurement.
{"material": "A free film of monoclinic (P2₁/c) HfO2 with (010) faces, 6 layers of cations thick, at its crystal's own lattice, with 1 × (O replaced by 2 F) on each face of the cell", "series": ["A free film of monoclinic (P2₁/c) HfO2 with (010) faces, 6 layers of cations thick, at its crystal's own lattice, with both faces ended alike. What changes is the ending.", "A free film of HfO2 with faces that come from the fluorite cube's {100}, 6 layers of cations thick, at its crystal's own lattice, with 1 × (O replaced by 2 F) on each face of the cell. What changes is the phase and its face.", "A free film of a compound in the phase monoclinic (P2₁/c) with (010) faces, 6 layers of cations thick, at its crystal's own lattice, with 1 × (O replaced by 2 F) on each face of the cell. What changes is the compound.", "A free film of monoclinic (P2₁/c) HfO2 with (010) faces, 6 layers of cations thick, at its crystal's own lattice, with n × (O replaced by 2 F) on each face of the cell. What changes is the number n."], "method": "Plane-wave PAW DFT in VASP 6.6.1, with static nuclei and a 600 eV cutoff, on a neutral periodic film of Hf12O22F4 with 14 Å of vacuum and a dipole correction. It was cut from the crystal's r²SCAN+rVV10 structure (indexed on a cell of 5.087, 5.183 and 5.249 Å at 90.0°, 99.3° and 90.0°), with a face of 5.087 × 5.249 Å at 80.7°. Energies are on a 2×2 k-mesh that is shifted off Γ. Levels are on a 2×2 one with Γ, which can miss a band's edge, and so are HSE06's energies, as differences from r²SCAN+rVV10's. One-shot HSE06 is HSE06's energy and levels on r²SCAN+rVV10's orbitals, without self-consistency. There is no vibrational energy, substrate or electrode. The learned potential PET-MAD, with an electrostatic term of ours, relaxed 572 arrangements of a face on 2 cuts of the crystal, with the inside held, and then 42 whole films. It also relaxed 1 start made from the forms that like films take at another thickness or strain, in a smaller cell or in a like compound. With steps from PET-MAD, r²SCAN+rVV10 relaxed 3 structures, and this is the lowest that keeps the phase. The others ended +0.03 and +0.06 eV from it. No larger cell was searched, and no other phase unless this film or a like one fell into it. Every atom was free, with no symmetry. The other functionals' values are single points on that structure and on its crystal's. By our own marks, a film keeps its phase if at most a twentieth of its middle layers' bonds break, as few are new, and as vectors they lie within 0.42 Å of the crystal's on average. A bond that moves by over 1.2 Å counts as broken.", "known_errors": ["We have no measured energy for this sort of ending.", "The crystals' ionisation energies in HSE06, one-shot or self-consistent, against 9 from photoemission on oxides and GaN: 7% off on average (our mark is 10%), and 3 are too large in size; the changes between them are 71% off (mark 50%), and 24 of 27 go the right way. This missed our marks.", "A search with twice the effort, from another seed, found a lower form, by over 0.02 J/m², in 3 of 34 films with an ending or moved ions that keep their phase. The largest gain was 0.09 J/m², or 8% of their mean surface energy.", "The records give the forms so found, but a film with no such start may have missed as much.", "In PBEsol, Quantum ESPRESSO's energies for each area differ from VASP's by 1.1% on average, in 82 of our bare films.", "On average over the 348 of our bare HfO2 films that had both, one-shot HSE06 differs from self-consistent HSE06 by 0.3% in the energy for each area, +0.05 eV (+0.6%) in the ionisation energy and +0.13 eV (+2.5%) in the gap.", "Another code, our DFT code, with its own PAW files, puts the polar, antipolar and tetragonal crystals' r²SCAN+rVV10 energies over the monoclinic's within 2.1 meV per cation of VASP's, and within 3.5%."], "thickness_at_the_crystal's_density_nm": 1.55, "r²SCAN+rVV10_phase": "Of the 42 bonds that its middle has as cut, it has broken 0, and it has made 0 new. As vectors they lie 0.03 Å from the crystal's. The coordination there is 6.8. So it keeps its phase.", "energies": {"about": "The film's energy over that of its crystal and the gases, for the area of its two faces, so it's their mean. The cell takes up 4 HF and gives off 2 H2O, as free molecules at 0 K.", "surface_energy_J_per_m2": {"r²SCAN+rVV10": 0.451, "r²SCAN": 0.252, "PBEsol": 0.306, "LDA": 0.36, "one-shot HSE06": 0.255, "HSE06": 0.253, "spread_as_percent_of_the_main_value": 44}, "the_compound's_usual_phase": "monoclinic (P2₁/c)", "the_film's_energy_over_that_phase's_crystal_and_the_gases_meV_per_cation": {"r²SCAN+rVV10": 123.5, "r²SCAN": 69.2, "PBEsol": 83.8, "LDA": 98.8, "one-shot HSE06": 69.8, "HSE06": 69.2}, "coverage": "3.80 × (O replaced by 2 F) per nm²", "energy_of_the_change_from_the_bare_film_eV": {"for": "each (O replaced by 2 F)", "r²SCAN+rVV10": -2.212, "r²SCAN": -2.156, "PBEsol": -1.928, "LDA": -2.257, "one-shot HSE06": -1.937, "HSE06": -1.938, "methods_agree_on_the_sign": "yes"}}, "r²SCAN+rVV10_stress": {"about": "The film's stress beyond its crystal's, as the mean of its two faces. It's positive where a face would shrink, and x is along the cell's first axis.", "surface_stress_N_per_m": {"xx": 0.7, "yy": 1.16, "xy": -1.81}}, "levels_eV": {"the_top's_vacuum_over_the_bottom's": {"r²SCAN+rVV10": 0.0, "r²SCAN": 0.0, "PBEsol": 0.0, "LDA": 0.0, "HSE06": 0.0}, "about_the_edges": "Against the vacuum beside each face. The film's own edges are its last filled and first empty levels, wherever in the film they lie. The crystal's edges are those of the bulk, placed by the mean potential at the middle layers' cations, so they leave out surface states and confinement.", "the_film's_own_edges": {"r²SCAN+rVV10": {"top": {"ionisation_energy": 8.37, "electron_affinity": 3.61}, "bottom": {"ionisation_energy": 8.37, "electron_affinity": 3.61}, "gap": 4.77}, "one-shot HSE06": {"top": {"ionisation_energy": 9.14, "electron_affinity": 3.14}, "bottom": {"ionisation_energy": 9.14, "electron_affinity": 3.14}, "gap": 6.0}, "HSE06": {"top": {"ionisation_energy": 9.16, "electron_affinity": 3.28}, "bottom": {"ionisation_energy": 9.16, "electron_affinity": 3.28}, "gap": 5.88}}, "the_crystal's_edges": {"r²SCAN+rVV10": {"top": {"ionisation_energy": 8.32, "electron_affinity": 3.76}, "bottom": {"ionisation_energy": 8.32, "electron_affinity": 3.76}, "gap": 4.55}, "one-shot HSE06": {"top": {"ionisation_energy": 9.05, "electron_affinity": 3.3}, "bottom": {"ionisation_energy": 9.05, "electron_affinity": 3.3}, "gap": 5.75}, "HSE06": {"top": {"ionisation_energy": 9.1, "electron_affinity": 3.44}, "bottom": {"ionisation_energy": 9.1, "electron_affinity": 3.44}, "gap": 5.66}}, "change_in_the_crystal's_ionisation_energy_from_the_bare_film_as_the_faces'_mean": {"r²SCAN+rVV10": 0.05, "one-shot HSE06": 0.05, "HSE06": 0.08, "methods_agree_on_the_sign": "too close to tell"}}, "r²SCAN+rVV10_structure": {"about": "Coordinations are Hoppe's effective ones, with their weighted bond lengths. An anion's charge is Bader's, with its hydrogens'. A face's anions are those down to 1.2 Å under its outer layer of cations.", "space_group_within_0.05_A": "Pc", "its_cut_leaves_two_like_faces": true, "the_crystal": {"coordination": 6.8, "bond_A": 2.125, "bader_charge_e": 2.65, "anions": ["4 O on 3 cations at 2.08 Å, -1.30 e", "4 O on 4 cations at 2.19 Å, -1.35 e"]}, "layers_of_cations_from_the_top": {"coordination": [6.1, 6.7, 6.8, 6.8, 6.7, 6.1], "bond_A": [2.084, 2.122, 2.125, 2.125, 2.122, 2.084], "bader_charge_e": [2.67, 2.65, 2.65, 2.65, 2.65, 2.67]}, "spacings_between_them_A": [2.589, 2.599, 2.586, 2.599, 2.589], "their_changes_from_the_crystal's_percent": [-0.1, 0.3, -0.2, 0.3, -0.1], "each_face's_anions_and_any_foreign_ones_inside": {"top": ["2 F on 2 cations at 2.11 Å, -0.74 e", "1 O on 2 cations at 1.97 Å, -1.19 e", "1 O on 3 cations at 2.14 Å, -1.32 e"], "bottom": ["2 F on 2 cations at 2.11 Å, -0.74 e", "1 O on 2 cations at 1.97 Å, -1.19 e", "1 O on 3 cations at 2.14 Å, -1.32 e"]}, "cell_A": [[5.087, 0.0, 0.0], [0.849, 5.18, 0.0], [0.0, 0.0, 29.4]], "fractional_positions": {"F": "0.5528 0.9797 0.7614; 0.0474 0.1412 0.7523; 0.0471 0.6411 0.2477; 0.5525 0.4796 0.2386", "O": "0.4809 0.4899 0.7560; 0.9223 0.8198 0.6968; 0.4470 0.0291 0.6764; 0.4456 0.5334 0.6728; 0.9300 0.3327 0.6623; 0.0763 0.6604 0.6038; 0.5557 0.9825 0.5908; 0.5585 0.4821 0.5856; 0.0768 0.1610 0.5720; 0.9299 0.8348 0.5164; 0.4498 0.5188 0.5008; 0.4498 0.0188 0.4992; 0.9299 0.3348 0.4836; 0.0768 0.6609 0.4280; 0.5584 0.9821 0.4144; 0.5556 0.4825 0.4092; 0.0762 0.1604 0.3962; 0.9298 0.8326 0.3377; 0.4455 0.0334 0.3272; 0.4468 0.5290 0.3236; 0.9221 0.3198 0.3032; 0.4805 0.9897 0.2440", "Hf": "0.2913 0.7929 0.7248; 0.6959 0.2314 0.7161; 0.7351 0.7108 0.6402; 0.2770 0.2942 0.6246; 0.2838 0.7914 0.5513; 0.7273 0.2081 0.5367; 0.7273 0.7081 0.4633; 0.2838 0.2913 0.4487; 0.2768 0.7941 0.3754; 0.7349 0.2107 0.3598; 0.6956 0.7313 0.2839; 0.2911 0.2928 0.2752"}}, "run_times": ["a crystal's r²SCAN+rVV10 relaxation in VASP, with steps from PET-MAD (12 atoms): 473 s on 16 vCPUs (AMD EPYC).", "a search of the faces with the learned potential PET-MAD, 6 runs (36 to 38 atoms): 69 to 227 s each on 16 vCPUs (AMD EPYC, Intel Xeon).", "a film's r²SCAN+rVV10 relaxation in VASP, with steps from PET-MAD, 4 runs (36 to 38 atoms): 463 to 834 s each on 16 vCPUs (AMD EPYC, Intel Xeon).", "relaxations with the learned potential PET-MAD, 5 runs (36 to 38 atoms): 22 to 27 s each on 8 vCPUs (AMD EPYC, Intel Xeon).", "a film's single points in VASP, in r²SCAN+rVV10, r²SCAN, PBEsol and the LDA, with Bader's charges by critic2, 2 runs (36 to 38 atoms): 526 to 664 s each on 16 vCPUs (AMD EPYC, Intel Xeon).", "a film's one-shot HSE06 single point in VASP, after one in r²SCAN+rVV10, 2 runs (36 to 38 atoms): 325 to 472 s each on 16 vCPUs (Intel Xeon).", "a film's HSE06 single point in VASP, after one in r²SCAN+rVV10, 2 runs (36 to 38 atoms): 2,075 to 2,613 s each on 32 vCPUs (AMD EPYC, Intel Xeon).", "a crystal's single points in VASP, in r²SCAN+rVV10, r²SCAN, PBEsol and the LDA, with Bader's charges by critic2 (12 atoms): 205 s on 8 vCPUs (AMD EPYC).", "a crystal's one-shot HSE06 single point in VASP, after one in r²SCAN+rVV10, 2 runs (12 atoms): 109 to 135 s each on 8 vCPUs (AMD EPYC).", "a crystal's HSE06 single point in VASP, after one in r²SCAN+rVV10 (12 atoms): 406 s on 16 vCPUs (Intel Xeon).", "a crystal's single points in VASP, in r²SCAN+rVV10, r²SCAN, PBEsol and the LDA, with Bader's charges by critic2 (12 atoms): 176 s on 16 vCPUs (AMD EPYC).", "a crystal's HSE06 single point in VASP, after one in r²SCAN+rVV10 (12 atoms): 583 s on 32 vCPUs (AMD EPYC).", "a molecule's r²SCAN+rVV10 relaxation in VASP, and its single points in the other functionals, 2 runs (2 to 3 atoms): 457 to 496 s each on 16 vCPUs (AMD EPYC)."]}